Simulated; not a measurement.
{"formula": "Ba3Zn3In8", "space_group": "Immm", "property": "orbital make-up of the electronic states", "method": {"name": "r²SCAN, with Löwdin's projections of the states", "program": "our DFT code", "known_error": "In our tests on 61 crystals, our DFT code and VASP agreed within 0.05 eV on a centre and 1 point on a share nine times in ten, but another choice of orbitals often changes a share by 10 to 60% of itself, and typically moves a centre by 0.1 eV, or by 0.3 for an early metal's d and 0.7 for a metal's p."}, "notes": ["Our DFT code projects the states on free atoms' orbitals, made orthogonal by Löwdin's method, and our own script averages over energy, so counts and shares are approximate.", "A shell's centre is the mean energy of the middle 80% of its filled states, over all its element's atoms, and its marks are the means around their 10% and 90% points. Its count includes its share of the bonds, so a formally empty shell has one too.", "In our tests against measurement (in arXiv:1505.05245 and arXiv:2007.11150), r²SCAN put the d states of Zn and Cd 1.6 to 3.2 eV too high.", "Energies are from the Fermi level, and states are counted down to −17 eV. A shell may have gaps between its marks, so its centre is a mean and needn't be a level. Weight in a distant band can pull a mark far out, and the centre too.", "Densities of states are of both spins, and are converged to about 5%, except beside narrow peaks and in dips. Those at the Fermi level are averaged over about 0.1 eV, so beside a steep edge they take in its tail.", "The rest of the states lies in shells that aren't named, such as most elements' outer s, or in no orbital, as between the atoms. Most metals' empty p shells aren't projected on, so their neighbours' counts and shares take in part of that weight.", "The empty d shell of Ba is projected on for the shares, and not for the counts.", "The d shell of Ba is wide enough to take in part of the neighbours' states, so its weight at the Fermi level can be too high.", "These states are calculated without spin–orbit coupling, which would split Ba 5p and In 5p."], "structure": {"cell": {"a": 4.998, "b": 10.927, "c": 14.148}, "sites": [["Ba", "2a", 0, 0, 0], ["Ba", "4i", 0, 0, 0.3077], ["Zn", "2d", 0.5, 0, 0.5], ["Zn", "4h", 0, 0.1951, 0.5], ["In", "8l", 0, 0.2883, 0.1331], ["In", "8l", 0, 0.3607, 0.3444]], "relaxed_in": "r²SCAN", "starting_structure": "a guess, made by putting other elements into a known structure and scaling its cell"}, "values": {"filled_shells": {"Ba 5p": {"electrons_per_atom": 5.9, "centre_eV": -13.81, "lower_mark_eV": -14.0, "upper_mark_eV": -13.2}, "Zn 3d": {"electrons_per_atom": 10.0, "centre_eV": -7.41, "lower_mark_eV": -7.6, "upper_mark_eV": -7.2}, "In 5s": {"electrons_per_atom": 1.3, "centre_eV": -5.44, "lower_mark_eV": -8.0, "upper_mark_eV": -1.9}, "In 5p": {"electrons_per_atom": 2.5, "centre_eV": -2.56, "lower_mark_eV": -7.3, "upper_mark_eV": -0.5}}, "states_at_the_fermi_level_per_eV_per_atom": 0.29, "mean_states_per_eV_per_atom_in_ranges_from_the_fermi_level": {"−1.5 to 0 eV": 0.52, "−0.3 to 0 eV": 0.36, "0 to 0.3 eV": 0.34, "0 to 1.5 eV": 0.4}, "shares_at_the_fermi_level_percent": {"In 5p": 48, "Ba 5d": 27, "In 5s": 10, "the rest": 15}, "states_at_the_fermi_level_per_eV_per_atom_of_its_element": {"Ba 5d": 0.36, "Zn 3d": 0.006, "In 5s": 0.051, "In 5p": 0.24}}, "ground_state": {"method": "r²SCAN", "program": "our DFT code", "energy_above_hull_meV_per_atom": 112, "magnetic_order": "none"}, "notes_on_the_results": {"notes": ["Within 1.5 eV of the Fermi level the density of states, per eV and atom and averaged over about 0.1 eV, is highest (0.66) at −0.95 eV. It stays above half of that from −2.18 to −0.12 eV, which reaches beyond those 1.5 eV. Within 1.5 eV of the Fermi level it is lowest (0.28) at +0.05 eV."]}, "run_times": {"this_property": ["Our DFT code, r²SCAN single point with density of states, 2 runs (14 atoms, 8×8×8 k-mesh, 15×15×15 k-mesh for the density of states): 1.7 to 3.1 min each on 16 vCPUs (AMD EPYC).", "Of these, the runs added for the analysis of the shells (methods run: r²SCAN) used 27 vCPU-minutes.", "Of these, the runs added for the analysis of the Fermi level (methods run: r²SCAN) used 50 vCPU-minutes.", "A calculation may also rest on runs that weren't added for it."]}}